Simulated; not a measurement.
{"formula": "HfTiO4", "space_group": "I4_1/a", "property": "band gap under pressure", "method": {"name": "r²SCAN, from cells of slightly less and more volume with the shape and atoms relaxed, at 0 K", "program": "dft", "known_error": "In our tests of r²SCAN on nine mostly stiff crystals without moments, the gap's dE/d ln V was on average 1.0 eV from the measured one and its dE/dP 7 meV per GPa, though a soft crystal's error per GPa can be many times that."}, "notes": ["The slopes leave out spin–orbit coupling, which can change them.", "The remaining notes are on the crystal's structure and ground state.", "In a wide-gap oxide of Ti, V, Nb, Ta, Mo or W, the gap in r²SCAN is typically 0 to 15% below the measured edge of absorption, by our tests."], "caution": "Some of these results are doubtful; see the notes after them.", "values": {"gap_slope_with_pressure_meV_per_GPa": 5.7, "gap_slope_with_log_volume_eV": -1.22, "least_direct_gap_slope_with_log_volume_eV": -1.84, "hydrostatic_bulk_modulus_GPa": 215}, "measured": ["Measured on HfTiO4 (columbite-type (alpha-PbO2), disordered cations, Pbcn): bulk modulus 147 GPa (ceramic, 300 K, high-pressure x-ray diffraction)."], "structure": {"origin_choice": 2, "cell": {"a": 4.944, "c": 10.421}, "sites": [["Hf", "4a", 0, 0.25, 0.125], ["Ti", "4b", 0, 0.25, 0.625], ["O", "16f", 0.1862, 0.0172, 0.2885]], "relaxed_in": "r²SCAN", "starting_structure": "a calculated one from the Alexandria database"}, "ground_state": {"method": "r²SCAN", "program": "dft", "energy_above_hull_meV_per_atom": 19, "band_gap_eV": 3.7, "band_gap_with_spin_orbit_eV": 3.7, "magnetic_order": "none"}, "notes_on_the_results": {"notes": ["With 2% less and more volume (steps of 0.02 in ln V), and the shape and atoms relaxed, the pressure changes by +4.47 and −4.12 GPa, which is a bulk modulus of 215 GPa. Each 1% of volume changes a by 0.27% and c by 0.46%.", "The r²SCAN gap changes by +24 meV when squeezed and by −25 meV when stretched, so dE/d ln V is −1.22 eV and dE/dP is 5.7 meV per GPa.", "The least direct gap changes by +36 meV when squeezed and by −38 meV when stretched, so its dE/d ln V is −1.84 eV and its dE/dP is 8.6 meV per GPa.", "In this method a strain lowers the structure's energy, so it is mechanically unstable, and these results are for it with its symmetry kept."]}, "run_times": {"this_property": ["r²SCAN relaxation in a fixed cell, 5 runs (12 atoms, 288 k-points): from 7 s (1 step) to 11 s (4 steps) on 16 vCPUs (AMD EPYC), summing to 46 s.", "r²SCAN single point with band energies, 3 runs (12 atoms, 75 k-points): from 7 s (bands at 36 k-points) to 8 s (bands at 26 k-points) on 4 vCPUs (AMD EPYC), summing to 23 s.", "Together these used 14 vCPU-minutes."]}}